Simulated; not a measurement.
{"formula": "Y2BiNpO8", "space_group": "Cmmm", "property": "refractive index and optical absorption", "method": {"name": "r²SCAN by independent particles, moved to HSE06's gap, without excitons, local fields, phonons or spin–orbit coupling", "program": "dft", "known_error": "We have no test on magnets, and in our tests on 54 other crystals with direct gaps over 1.2 eV, it missed the refractive index measured below the gap by 3% on average."}, "notes": ["Spin–orbit coupling, which is left out, splits a partly filled f shell, and may change the gap and this spectrum markedly.", "The onsets share the error of HSE06's gap. We have no test on such magnets, and in our tests on four magnetic dioxides of actinides HSE06 missed the measured gap by 0.3 eV on average.", "The remaining notes are on the crystal's structure and ground state.", "A partly filled 5f shell has several states in r²SCAN, and a calculation can end in one that is up to 0.1 eV per atom above the lowest, with another gap and another ranking of the magnetic orders.", "The ground state's moments on neptunium are the spins alone, without the orbital moments that spin–orbit coupling brings. The real moments on neptunium, and their order, may be quite different, or they may vanish.", "r²SCAN puts the filled 5f levels of neptunium too high and the empty ones too low, so the real gap may be much wider than r²SCAN's, as it was by 1.5 to 2 eV in our tests of three dioxides.", "r²SCAN can choose the wrong magnetic order, or give one to a crystal that really has none."], "caution": "Some of these results are doubtful; see the notes after them.", "structure": {"cell": {"a": 6.991, "b": 7.239, "c": 7.031}, "sites": [["Y", "4k", 0, 0, 0.251], ["Bi", "2b", 0.5, 0, 0], ["Np", "2c", 0.5, 0, 0.5], ["O", "4g", 0.1937, 0, 0], ["O", "4h", 0.2096, 0, 0.5], ["O", "8n", 0, 0.3142, 0.269]], "relaxed_in": "r²SCAN", "starting_structure": "a calculated one from the Alexandria database"}, "values": {"refractive_index_at_long_wavelengths": 2.66, "electronic_permittivity": 7.48, "refractive_index_at_589_nm": 1.63, "refractive_index_at_589_nm_by_polarisation": {"along a": 0.0, "along b": 2.14, "along c": 2.77}, "birefringence_at_long_wavelengths": 1.47, "birefringence_at_589_nm": 2.766, "abbe_number": null, "onset_of_direct_absorption_at_1_per_μm_eV": 1.3, "onset_above_band_gap_eV": 0.05, "onset_of_direct_absorption_at_10_per_μm_eV": 1.33, "direct_absorption_at_589_nm_per_μm": 0, "efficiency_of_an_ideal_solar_cell_0.5_μm_thick_by_direct_absorption_percent": 22.0}, "ground_state": {"method": "r²SCAN", "program": "dft", "energy_above_hull_meV_per_atom": 81, "magnetic_order": "antiferromagnetic"}, "notes_on_the_results": {"notes": ["Every transition is moved up by 0.77 eV, which makes the least direct gap 1.30 eV, as in HSE06. The band gap in HSE06 is 1.24 eV, and without phonons nothing is absorbed between the two.", "The transition across r²SCAN's least direct gap is weak: its Kane energy 2|p|²/m is 0.53 eV, as a mean over polarisations (1.6 along a, 0.01 along b and 0.00 along c). No transition at that point up to 3.0 eV higher has a mean Kane energy of 1 eV. But absorption is strong just above that gap, so the transition across the least direct gap doesn't describe the edge.", "Some polarisation reaches 1 per μm at 1.30 eV, but from 1.86 to 2.36 eV none does, and only at 2.62 eV do they all. By axis, it is first reached at 1.30 eV along a, 2.62 eV along b and 2.40 eV along c. In between, the strongest absorption falls back to 0.00 per μm, at 1.98 eV.", "Up to 8 eV, the mean ε₂, smoothed by 0.1 eV, has 5 peaks, of which the lowest in energy and the most prominent are 17 at 1.4 eV, 3.3 at 2.7 eV, 4.3 at 5.9 eV and 5.0 at 7.6 eV.", "Light of 589 nm lies above the direct gap, so the index there is the real part of a complex one, which we haven't tested and which can change fast with the wavelength. The mean index rises by 1.0356 from 656 to 486 nm, for an Abbe number of 0.6, which doesn't count, since the crystal absorbs at or near those wavelengths.", "The mean indices, the absorption, its onsets and the efficiency are from n and k averaged over the three principal polarisations, whose permittivities are the eigenvalues of the complex tensor. The electronic permittivity is the mean of those eigenvalues in the static limit, and so needn't be the mean index squared. At 589 nm the three polarisations have indices of 0.00, 2.14 and 2.77, and coefficients 4πk/λ of 23, under 0.01 and under 0.01 per μm. Where the polarisations differ much, a real film or powder can be far from their mean, depending on its grains' size and orientation. For the first polarisation, ε₁ is negative, with next to no ε₂, so no transition absorbs that light and it is reflected. The index, which is the real part of a complex one, is then nearly zero. The coefficient only says how fast the light dies away inside the crystal, and counts as zero in the mean. Strong transitions at lower photon energies push at least one polarisation's ε₁ near or below zero there. Local fields and those transitions' lifetimes would move and weaken that resonance, so the values at this wavelength are only rough.", "Sunlight (AM1.5G) offers 37.9 mA/cm² above the band gap of 1.24 eV, of which a film 500 nm thick on a mirror, with no reflection at its front, absorbs 25.5 by direct transitions. With only the radiative loss of a perfect absorber with that gap, a film's efficiency would be 22.0%. That is as uncertain as the absorption near the edge.", "At photon energies where a polarisation has a negative ε₁ and an ε₂ under 0.05, it reflects light and hardly absorbs it, so its k counts as zero in the absorption, the onsets and the efficiency. That holds for a uniform film, and for these smeared lines, which have no far tails. Lines with tails could absorb much of that light, and so could a film of very fine grains, unless all three ε₁ are negative. Counting that k would raise the efficiency from 22.0 to 28.7%. Part of the solar current comes from photon energies at which a polarisation has a negative ε₁, and a flat face would reflect over 90% of its light. Leaving those k out would lower the efficiency from 22.0 to 19.1%.", "The shift exceeds the gap that it corrects, so the strength of the absorption near the edge is uncertain. Where that absorption is strong, the index is uncertain too, even at long wavelengths. In a magnet one shift for all transitions is crude, and those within an ion's own shell, which colour many such crystals, are missing. With Bi and Np, spin–orbit coupling could lower the edge by anything from almost nothing to about 1.2 eV, and no value from this spectrum is corrected for that. If p, d or f levels of Bi and Np form a band edge, spin–orbit coupling mixes them, which can brighten a weak or forbidden transition, though not one that parity forbids, and can shrink the spread between polarisations. r²SCAN misplaces the f levels of Np, so the transitions from or to them are unreliable."]}, "run_times": {"this_property": ["HSE06 single point with band energies, 2 runs (24 atoms, 24 k-points, bands at 10 k-points, spin-polarised): 21 min each on 16 vCPUs (Intel Xeon).", "PBEsol+U single point, 4 runs (24 atoms, 12 k-points, spin-polarised): 33 to 41 s each on 4 vCPUs (Intel Xeon), summing to 2.5 min.", "PBEsol+U search for the lowest filling of the orbitals (24 atoms, 12 k-points, spin-polarised, light settings): 69 s on 4 vCPUs (Intel Xeon).", "r²SCAN single point with independent-particle optics, 2 runs (24 atoms, 108 k-points, spin-polarised): 99 s (1 k-point for the optics, 76 empty bands) and 17 min (119 empty bands, k·p interpolation between the k-points) on 16 vCPUs.", "Together these used 16 vCPU-hours."]}}